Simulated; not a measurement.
{"formula": "BiS2", "space_group": "C2/m", "property": "point defect", "of": {"defect": "interstitial H"}, "method": {"name": "HSE06 supercell at one k-point, with the atoms held where r²SCAN+rVV10 left them after a search in PBEsol, and corrected for its size", "program": "VASP 6.6.1, with our DFT code for the band gap and the permittivities, and pydefect 0.10.1 for the correction", "known_error": "Hydrogen's levels were 0.09 eV from measured ones on average in eight semiconductors."}, "notes": ["Charges from +1 to −1 were calculated, in a supercell of 48 atoms whose images lie 10.0 Å apart. There, at one mean-value k-point, away from Γ, VASP relaxed 13 defect structures with PBEsol, and then, with r²SCAN+rVV10, the best at each charge that the defect held. A relaxation stops, often at its first step in the second functional, once it is predicted to gain under 4 meV more in the first or 8 meV in the second, and that gain is counted. One that runs out of steps may have up to 50 meV left. The size correction (after Kumagai and Oba) uses a static permittivity of 18 to 112 by axis.", "Only its likeliest places were calculated, so a lower one may have been missed. Only the nearest neighbours are listed, so longer bonds may be left out.", "The remaining notes are on the crystal's structure and ground state.", "Without spin–orbit coupling, the gap in r²SCAN+rVV10 of a compound of Pb, Bi or Po can be far wider than the real one, as it is in PbTe and Bi₂Te₃.", "With spin–orbit coupling a gap in r²SCAN+rVV10 is usually too narrow, so it needn't be nearer the real one than the gap without."], "structure": {"cell": {"a": 15.835, "b": 4.021, "c": 11.403, "beta": 127.46}, "sites": [["Bi", "4i", 0.1053, 0, 0.3844], ["Bi", "4i", 0.203, 0, 0.1047], ["S", "4i", 0.1565, 0, 0.8409], ["S", "4i", 0.2866, 0, 0.6509], ["S", "4i", 0.4229, 0, 0.4653], ["S", "4i", 0.4642, 0, 0.052]], "relaxed_in": "r²SCAN+rVV10", "starting_structure": "a calculated one from the Materials Project"}, "values": {"host_band_gap_eV": 1.69, "stable_charges": [1, -1], "transition_levels": [{"charges": "+1/-1", "above_valence_band_eV": 1.37, "below_conduction_band_eV": 0.33}]}, "ground_state": {"method": "r²SCAN+rVV10", "program": "our DFT code", "energy_above_hull_meV_per_atom": 11, "magnetic_order": "none"}, "notes_on_the_results": {"notes": ["VASP then ran HSE06 on three of the defect's structures and on the perfect cell, with the atoms held. Those are the states that were stable in r²SCAN or might become so, and the hybrid hasn't tested any other charge. The valence-band top is the perfect cell's highest level, moved by r²SCAN's step from its k-point to the true top, and the gap of 1.7 eV is HSE06's by our DFT code. These values leave out spin–orbit coupling, which narrows the ground state's gap by 0.40 eV.", "As the Fermi level rises through the gap, the defect's charge goes from +1 to −1. (+1/−1) lies 1.37 eV above the valence-band top and 0.33 eV below the conduction-band bottom. It takes more than one electron at once (negative U), and there the charge 0 lies 0.32 eV higher by a hydrogen-like estimate.", "Counting from the valence-band top, the study from r²SCAN+rVV10's energies, in the same gap, has (+1/−1) at 1.24 eV.", "At a charge of +1, it has 1 S at 1.40 Å. At a charge of −1, it has 2 Bi at 2.07 to 2.11 Å."]}, "run_times": {"this_property": ["Our DFT code, r²SCAN single point, 2 runs (12 atoms): 6 s (40 k-points) and 11 s (135 k-points) on 4 vCPUs.", "Our DFT code, r²SCAN single point with band energies, 3 runs (12 atoms, 40 k-points): from 6 s (bands at 63 k-points) to 8 s (bands at 87 k-points) on 16 vCPUs (AMD EPYC), summing to 21 s.", "Our DFT code, r²SCAN single point with band energies, 2 runs (12 atoms): 9 s (81 k-points, bands at 4 k-points) and 11 s (40 k-points, bands at 26 k-points) on 4 vCPUs (AMD EPYC).", "Our DFT code, HSE06 single point with band energies (12 atoms, 81 k-points, bands at 8 k-points): 4.2 min on 16 vCPUs (AMD EPYC).", "Our DFT code, r²SCAN DFPT Γ-point phonons, permittivity and Born charges with their ground state (12 atoms, 60 k-points, further k-points of its own for the field's response): 75 s on 16 vCPUs (AMD EPYC).", "Our DFT code, r²SCAN DFPT Γ-point phonons with their ground state (12 atoms, 240 k-points): 70 s on 16 vCPUs (AMD EPYC).", "pydefect, finite-size charge corrections, 18 runs: 2 to 3 s each on 4 vCPUs, summing to 44 s.", "Its runs, timed or not, include those on the perfect crystal, and the semilocal search for the defect's structures."]}}